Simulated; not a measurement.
{"material": "amorphous Ti₀.₉Mg₀.₁O₁.₉ on 4H-SiC", "family": "amorphous insulators on GaN and silicon carbide", "design": {"channel": "4H-SiC", "host": "Ti", "guest": "Mg", "share": 0.1, "nitrogen": 0}, "what": "one periodic stack of amorphous Ti₀.₉Mg₀.₁O₁.₉ and 4H-SiC(0001), with two interfaces", "formula": "Mg3Ti31C120H24O77Si120", "method": "Quenched from the melt with the learned potential PET-MAD, and partly relaxed in r²SCAN with the channel's inner planes held. The barriers use this stack's line-up, HSE06 edges for the channel, and dielectric-dependent PBE0 edges for the vibrating glass. The channel is two mirrored halves, whose backs are capped with hydrogen and face each other across a gap.", "check_against_measurements": {"summary": "Barriers for holes were compared with 18 photoemission values from three groups, mostly of simple oxides on GaN. A change of insulator within one group's values was 0.63 eV off, against 1.03 eV for predicting no change, but among the metal oxides alone it was hardly better than predicting no change. Barriers for electrons failed the same check (1.6 eV off, no better than no change), and oxynitrides, the interface's own dipole and the other properties are unchecked.", "properties": {"barrier for holes": {"bar": "missed, with an error in a change of 0.63 eV, where 0.5 was allowed and predicting no change gives 1.03", "least_change_taken_as_resolved": "0.65 eV"}}, "failed": {"barrier for electrons": "an error in a change of 1.63 eV, against a bar of 0.50 and 1.60 for predicting no change"}}, "known_limit": "Against 12 measured cases on GaN and SiC, ten of this method's conduction edges were within about 0.8 eV, as often high as low. MgO's was about 3 eV too low, and that of an oxide of Al and Ti 1.5 eV too high. So a change in the barrier for electrons between insulators was no better than predicting none.", "caveats": ["By our own rule, a cell is partly crystallised if its cations' strongest Bragg peak is over half a perfect crystal's. Glassy ones have 0.15 to 0.4 of it, and some lie between.", "The hybrid's gaps of these glasses can miss those of real films by about 2 eV either way. Silica's is 9.9 eV against a measured 8.9 (Afanas'ev and Stesmans, 2000), and MgO's barriers on GaN are 2.3 eV for holes and 0.1 for electrons, against a measured 1.2 and 2.8 (Supardan and colleagues, 2019)."], "quench_ps": 13.8, "partly_crystallised": false, "strongest_bragg_peak_of_the_cations": 0.187, "barriers_ev": {"electrons": -0.428, "holes": 1.94}, "r2scan_gap_at_one_k_point_ev": 1.684, "largest_force_left_ev_angstrom": 0.386, "structure_from_learned_potential": {"lattice_angstrom": [[9.228, 5.328, 0.0], [-9.228, 5.328, 0.0], [0.0, 0.0, 45.016]], "sites_fractional": [["Si", 0.9985, 0.5051, 0.6098], ["Si", 0.169, 0.8371, 0.6088], ["Si", 0.0028, 0.0085, 0.6102], ["Si", 0.1661, 0.3377, 0.608], ["Si", 0.333, 0.6694, 0.608], ["Si", 0.3351, 0.1761, 0.6086], ["Si", 0.501, 0.5075, 0.6065], ["Si", 0.6655, 0.8343, 0.6092], ["Si", 0.4995, 0.0027, 0.6091], ["Si", 0.6671, 0.3435, 0.6097], ["Si", 0.833, 0.671, 0.6088], ["Si", 0.8372, 0.1737, 0.6097], ["C", 0.1658, 0.6692, 0.5948], ["C", 0.3344, 0.0061, 0.5953], ["C", 0.1675, 0.1709, 0.5944], ["C", 0.3327, 0.504, 0.5941], ["C", 0.5006, 0.837, 0.5946], ["C", 0.5017, 0.3396, 0.594], ["C", 0.6693, 0.6719, 0.594], ["C", 0.833, 0.0032, 0.5959], ["C", 0.6672, 0.1726, 0.5971], ["C", 0.8337, 0.5049, 0.5948], ["C", 0.0015, 0.8389, 0.5964], ["C", 0.0, 0.34, 0.5946], ["Si", 0.1661, 0.6665, 0.5529], ["Si", 0.3334, 0.0009, 0.5531], ["Si", 0.1666, 0.167, 0.5529], ["Si", 0.3328, 0.5004, 0.5525], ["Si", 0.5003, 0.834, 0.5529], ["Si", 0.5004, 0.3341, 0.5526], ["Si", 0.6675, 0.6677, 0.5525], ["Si", 0.8333, 0.0005, 0.5535], ["Si", 0.6668, 0.1678, 0.5537], ["Si", 0.8332, 0.5005, 0.553], ["Si", 0.0003, 0.8346, 0.5535], ["Si", 0.9998, 0.3346, 0.553], ["C", 0.1667, 0.5, 0.539], ["C", 0.3333, 0.8333, 0.539], ["C", 0.1667, 1.0, 0.539], ["C", 0.3333, 0.3333, 0.539], ["C", 0.5, 0.6667, 0.539], ["C", 0.5, 0.1667, 0.539], ["C", 0.6667, 0.5, 0.539], ["C", 0.8333, 0.8333, 0.539], ["C", 0.6667, 1.0, 0.539], ["C", 0.8333, 0.3333, 0.539], ["C", 0.0, 0.6667, 0.539], ["C", 0.0, 0.1667, 0.539], ["Si", 0.1667, 0.5, 0.4969], ["Si", 0.3333, 0.8333, 0.4969], ["Si", 0.1667, 1.0, 0.4969], ["Si", 0.3333, 0.3333, 0.4969], ["Si", 0.5, 0.6667, 0.4969], ["Si", 0.5, 0.1667, 0.4969], ["Si", 0.6667, 0.5, 0.4969], ["Si", 0.8333, 0.8333, 0.4969], ["Si", 0.6667, 1.0, 0.4969], ["Si", 0.8333, 0.3333, 0.4969], ["Si", 0.0, 0.6667, 0.4969], ["Si", 0.0, 0.1667, 0.4969], ["C", 0.1667, 0.6667, 0.4829], ["C", 0.3333, 0.0, 0.4829], ["C", 0.1667, 0.1667, 0.4829], ["C", 0.3333, 0.5, 0.4829], ["C", 0.5, 0.8333, 0.4829], ["C", 0.5, 0.3333, 0.4829], ["C", 0.6667, 0.6667, 0.4829], ["C", 0.8333, 0.0, 0.4829], ["C", 0.6667, 0.1667, 0.4829], ["C", 0.8333, 0.5, 0.4829], ["C", 0.0, 0.8333, 0.4829], ["C", 0.0, 0.3333, 0.4829], ["Si", 0.1667, 0.6667, 0.441], ["Si", 0.3333, 0.0, 0.441], ["Si", 0.1667, 0.1667, 0.441], ["Si", 0.3333, 0.5, 0.441], ["Si", 0.5, 0.8333, 0.441], ["Si", 0.5, 0.3333, 0.441], ["Si", 0.6667, 0.6667, 0.441], ["Si", 0.8333, 0.0, 0.441], ["Si", 0.6667, 0.1667, 0.441], ["Si", 0.8333, 0.5, 0.441], ["Si", 0.0, 0.8333, 0.441], ["Si", 0.0, 0.3333, 0.441], ["C", 1.0, 0.5, 0.4271], ["C", 0.1667, 0.8333, 0.4271], ["C", 0.0, 0.0, 0.4271], ["C", 0.1667, 0.3333, 0.4271], ["C", 0.3333, 0.6667, 0.4271], ["C", 0.3333, 0.1667, 0.4271], ["C", 0.5, 0.5, 0.4271], ["C", 0.6667, 0.8333, 0.4271], ["C", 0.5, 1.0, 0.4271], ["C", 0.6667, 0.3333, 0.4271], ["C", 0.8333, 0.6667, 0.4271], ["C", 0.8333, 0.1667, 0.4271], ["Si", 1.0, 0.5, 0.385], ["Si", 0.1667, 0.8333, 0.385], ["Si", 0.0, 0.0, 0.385], ["Si", 0.1667, 0.3333, 0.385], ["Si", 0.3333, 0.6667, 0.385], ["Si", 0.3333, 0.1667, 0.385], ["Si", 0.5, 0.5, 0.385], ["Si", 0.6667, 0.8333, 0.385], ["Si", 0.5, 1.0, 0.385], ["Si", 0.6667, 0.3333, 0.385], ["Si", 0.8333, 0.6667, 0.385], ["Si", 0.8333, 0.1667, 0.385], ["C", 0.1667, 0.6667, 0.371], ["C", 0.3333, 0.0, 0.371], ["C", 0.1667, 0.1667, 0.371], ["C", 0.3333, 0.5, 0.371], ["C", 0.5, 0.8333, 0.371], ["C", 0.5, 0.3333, 0.371], ["C", 0.6667, 0.6667, 0.371], ["C", 0.8333, 0.0, 0.371], ["C", 0.6667, 0.1667, 0.371], ["C", 0.8333, 0.5, 0.371], ["C", 0.0, 0.8333, 0.371], ["C", 0.0, 0.3333, 0.371], ["H", 0.1667, 0.6667, 0.3473], ["H", 0.3333, 0.0, 0.3473], ["H", 0.1667, 0.1667, 0.3473], ["H", 0.3333, 0.5, 0.3473], ["H", 0.5, 0.8333, 0.3473], ["H", 0.5, 0.3333, 0.3473], ["H", 0.6667, 0.6667, 0.3473], ["H", 0.8333, 0.0, 0.3473], ["H", 0.6667, 0.1667, 0.3473], ["H", 0.8333, 0.5, 0.3473], ["H", 0.0, 0.8333, 0.3473], ["H", 0.0, 0.3333, 0.3473], ["Si", 0.002, 0.5051, 0.0004], ["Si", 0.1639, 0.834, 0.002], ["Si", 0.9967, 0.9976, 0.9983], ["Si", 0.1701, 0.3303, 0.9998], ["Si", 0.3294, 0.6614, 0.0005], ["Si", 0.3337, 0.163, 0.0007], ["Si", 0.4968, 0.4958, 0.9995], ["Si", 0.6653, 0.8335, 0.0008], ["Si", 0.4976, 0.9977, 0.9995], ["Si", 0.6692, 0.3329, 0.0003], ["Si", 0.8301, 0.6676, 0.9992], ["Si", 0.8432, 0.1721, 0.9977], ["C", 0.1674, 0.6686, 0.0149], ["C", 0.3338, 0.9992, 0.0149], ["C", 0.165, 0.1618, 0.0136], ["C", 0.3328, 0.4974, 0.0143], ["C", 0.4973, 0.831, 0.0133], ["C", 0.5004, 0.3312, 0.0139], ["C", 0.6632, 0.6644, 0.0136], ["C", 0.8339, 0.0018, 0.0134], ["C", 0.6697, 0.1645, 0.0123], ["C", 0.8337, 0.5023, 0.0136], ["C", 0.9961, 0.8327, 0.014], ["C", 0.0049, 0.3375, 0.0134], ["Si", 0.1668, 0.6668, 0.0564], ["Si", 0.3337, 0.0002, 0.0563], ["Si", 0.1659, 0.1653, 0.0557], ["Si", 0.3332, 0.4994, 0.056], ["Si", 0.4994, 0.8329, 0.0557], ["Si", 0.5, 0.3331, 0.0558], ["Si", 0.666, 0.666, 0.0557], ["Si", 0.8338, 0.0008, 0.0555], ["Si", 0.6675, 0.166, 0.0552], ["Si", 0.8335, 0.5008, 0.0557], ["Si", 0.9989, 0.8334, 0.0558], ["Si", 0.0009, 0.3339, 0.0555], ["C", 0.1667, 0.5, 0.0698], ["C", 0.3333, 0.8333, 0.0698], ["C", 0.1667, 1.0, 0.0698], ["C", 0.3333, 0.3333, 0.0698], ["C", 0.5, 0.6667, 0.0698], ["C", 0.5, 0.1667, 0.0698], ["C", 0.6667, 0.5, 0.0698], ["C", 0.8333, 0.8333, 0.0698], ["C", 0.6667, 1.0, 0.0698], ["C", 0.8333, 0.3333, 0.0698], ["C", 0.0, 0.6667, 0.0698], ["C", 0.0, 0.1667, 0.0698], ["Si", 0.1667, 0.5, 0.1119], ["Si", 0.3333, 0.8333, 0.1119], ["Si", 0.1667, 1.0, 0.1119], ["Si", 0.3333, 0.3333, 0.1119], ["Si", 0.5, 0.6667, 0.1119], ["Si", 0.5, 0.1667, 0.1119], ["Si", 0.6667, 0.5, 0.1119], ["Si", 0.8333, 0.8333, 0.1119], ["Si", 0.6667, 1.0, 0.1119], ["Si", 0.8333, 0.3333, 0.1119], ["Si", 0.0, 0.6667, 0.1119], ["Si", 0.0, 0.1667, 0.1119], ["C", 0.1667, 0.6667, 0.1259], ["C", 0.3333, 0.0, 0.1259], ["C", 0.1667, 0.1667, 0.1259], ["C", 0.3333, 0.5, 0.1259], ["C", 0.5, 0.8333, 0.1259], ["C", 0.5, 0.3333, 0.1259], ["C", 0.6667, 0.6667, 0.1259], ["C", 0.8333, 0.0, 0.1259], ["C", 0.6667, 0.1667, 0.1259], ["C", 0.8333, 0.5, 0.1259], ["C", 0.0, 0.8333, 0.1259], ["C", 0.0, 0.3333, 0.1259], ["Si", 0.1667, 0.6667, 0.1678], ["Si", 0.3333, 0.0, 0.1678], ["Si", 0.1667, 0.1667, 0.1678], ["Si", 0.3333, 0.5, 0.1678], ["Si", 0.5, 0.8333, 0.1678], ["Si", 0.5, 0.3333, 0.1678], ["Si", 0.6667, 0.6667, 0.1678], ["Si", 0.8333, 0.0, 0.1678], ["Si", 0.6667, 0.1667, 0.1678], ["Si", 0.8333, 0.5, 0.1678], ["Si", 0.0, 0.8333, 0.1678], ["Si", 0.0, 0.3333, 0.1678], ["C", 1.0, 0.5, 0.1817], ["C", 0.1667, 0.8333, 0.1817], ["C", 0.0, 0.0, 0.1817], ["C", 0.1667, 0.3333, 0.1817], ["C", 0.3333, 0.6667, 0.1817], ["C", 0.3333, 0.1667, 0.1817], ["C", 0.5, 0.5, 0.1817], ["C", 0.6667, 0.8333, 0.1817], ["C", 0.5, 1.0, 0.1817], ["C", 0.6667, 0.3333, 0.1817], ["C", 0.8333, 0.6667, 0.1817], ["C", 0.8333, 0.1667, 0.1817], ["Si", 1.0, 0.5, 0.2237], ["Si", 0.1667, 0.8333, 0.2237], ["Si", 0.0, 0.0, 0.2237], ["Si", 0.1667, 0.3333, 0.2237], ["Si", 0.3333, 0.6667, 0.2237], ["Si", 0.3333, 0.1667, 0.2237], ["Si", 0.5, 0.5, 0.2237], ["Si", 0.6667, 0.8333, 0.2237], ["Si", 0.5, 1.0, 0.2237], ["Si", 0.6667, 0.3333, 0.2237], ["Si", 0.8333, 0.6667, 0.2237], ["Si", 0.8333, 0.1667, 0.2237], ["C", 0.1667, 0.6667, 0.2377], ["C", 0.3333, 0.0, 0.2377], ["C", 0.1667, 0.1667, 0.2377], ["C", 0.3333, 0.5, 0.2377], ["C", 0.5, 0.8333, 0.2377], ["C", 0.5, 0.3333, 0.2377], ["C", 0.6667, 0.6667, 0.2377], ["C", 0.8333, 0.0, 0.2377], ["C", 0.6667, 0.1667, 0.2377], ["C", 0.8333, 0.5, 0.2377], ["C", 0.0, 0.8333, 0.2377], ["C", 0.0, 0.3333, 0.2377], ["H", 0.1667, 0.6667, 0.2615], ["H", 0.3333, 0.0, 0.2615], ["H", 0.1667, 0.1667, 0.2615], ["H", 0.3333, 0.5, 0.2615], ["H", 0.5, 0.8333, 0.2615], ["H", 0.5, 0.3333, 0.2615], ["H", 0.6667, 0.6667, 0.2615], ["H", 0.8333, 0.0, 0.2615], ["H", 0.6667, 0.1667, 0.2615], ["H", 0.8333, 0.5, 0.2615], ["H", 0.0, 0.8333, 0.2615], ["H", 0.0, 0.3333, 0.2615], ["O", 0.2547, 0.7716, 0.9187], ["O", 0.0963, 0.4173, 0.9184], ["O", 0.1824, 0.3122, 0.9637], ["O", 0.186, 0.8313, 0.645], ["Ti", 0.7516, 0.086, 0.8829], ["O", 0.0151, 0.5305, 0.9643], ["Ti", 0.5721, 0.0178, 0.7801], ["Ti", 0.795, 0.9313, 0.7226], ["O", 0.6492, 0.8084, 0.6452], ["O", 0.9835, 0.516, 0.6465], ["O", 0.1264, 0.1143, 0.8514], ["Ti", 0.1168, 0.8875, 0.721], ["O", 0.9561, 0.9181, 0.7369], ["O", 0.155, 0.3304, 0.6437], ["O", 0.4262, 0.2773, 0.859], ["Ti", 0.9113, 0.3078, 0.7875], ["Ti", 0.3852, 0.4045, 0.7813], ["O", 0.2384, 0.2351, 0.7936], ["O", 0.0467, 0.5317, 0.8515], ["Ti", 0.0073, 0.183, 0.6667], ["O", 0.3509, 0.6844, 0.8675], ["Ti", 0.9487, 0.8406, 0.7773], ["O", 0.5077, 0.0731, 0.7437], ["O", 0.737, 0.4864, 0.8454], ["O", 0.7268, 0.1688, 0.7943], ["O", 0.3653, 0.7833, 0.7567], ["Ti", 0.1622, 0.5902, 0.9377], ["O", 0.4818, 0.5269, 0.8837], ["O", 0.3021, 0.8927, 0.7034], ["O", 0.859, 0.1861, 0.6456], ["Ti", 0.4215, 0.68, 0.782], ["O", 0.3071, 0.6378, 0.9643], ["O", 0.5733, 0.8582, 0.8008], ["O", 0.4763, 0.4737, 0.9635], ["Ti", 0.8883, 0.5764, 0.6719], ["O", 0.5001, 0.2405, 0.6966], ["O", 0.5334, 0.4517, 0.8097], ["O", 0.6448, 0.9442, 0.7424], ["O", 0.1176, 0.2952, 0.6999], ["Mg", 0.7484, 0.5358, 0.7985], ["O", 0.3355, 0.6759, 0.6445], ["O", 0.7987, 0.2485, 0.8595], ["O", 0.2761, 0.9605, 0.8543], ["O", 0.6741, 0.1623, 0.9112], ["O", 0.8068, 0.6409, 0.7578], ["Ti", 0.2714, 0.1375, 0.877], ["Ti", 0.0701, 0.1384, 0.8148], ["O", 0.3265, 0.0374, 0.9066], ["Ti", 0.9274, 0.5743, 0.7391], ["O", 0.2748, 0.4691, 0.757], ["Ti", 0.4542, 0.8844, 0.725], ["Ti", 0.8073, 0.8277, 0.9425], ["O", 0.8857, 0.1961, 0.9621], ["O", 0.8593, 0.0574, 0.6953], ["O", 0.8085, 0.9965, 0.8471], ["O", 0.5021, 0.516, 0.6427], ["Ti", 0.1183, 0.3925, 0.7316], ["O", 0.0304, 0.2891, 0.8148], ["Ti", 0.8613, 0.4364, 0.865], ["Mg", 0.3675, 0.8778, 0.8818], ["O", 0.573, 0.9144, 0.8826], ["Ti", 0.4986, 0.3523, 0.6662], ["O", 0.3353, 0.1541, 0.9637], ["Ti", 0.5486, 0.6745, 0.6749], ["Ti", 0.3698, 0.3127, 0.9387], ["O", 0.4354, 0.0354, 0.8], ["Ti", 0.2308, 0.5937, 0.838], ["Ti", 0.3131, 0.9469, 0.9411], ["O", 0.0628, 0.527, 0.7257], ["O", 0.007, 0.7305, 0.6966], ["O", 0.8369, 0.4664, 0.9036], ["O", 0.8306, 0.6659, 0.6456], ["O", 0.4824, 0.9829, 0.6457], ["O", 0.5166, 0.3265, 0.9172], ["O", 0.2194, 0.2262, 0.9104], ["O", 0.626, 0.6992, 0.8445], ["O", 0.1607, 0.8451, 0.9658], ["Ti", 0.2595, 0.9156, 0.8159], ["O", 0.6703, 0.8353, 0.9643], ["O", 0.474, 0.988, 0.9632], ["Ti", 0.563, 0.722, 0.8803], ["O", 0.4568, 0.7728, 0.6935], ["O", 0.0803, 0.778, 0.7536], ["O", 0.6925, 0.7514, 0.7045], ["O", 0.2386, 0.0825, 0.7288], ["O", 0.7193, 0.7777, 0.9066], ["Ti", 0.7438, 0.8666, 0.8196], ["O", 0.6836, 0.3381, 0.9646], ["O", 0.0131, 0.0321, 0.6464], ["O", 0.4868, 0.3602, 0.7528], ["O", 0.8218, 0.6856, 0.9628], ["O", 0.3525, 0.2053, 0.6446], ["O", 0.6638, 0.3714, 0.6462], ["O", 0.8903, 0.4684, 0.778], ["O", 0.9622, 0.2593, 0.754], ["O", 0.2508, 0.7376, 0.8132], ["O", 0.9045, 0.9924, 0.7917], ["Mg", 0.6267, 0.5652, 0.7314], ["O", 0.3356, 0.538, 0.8118], ["Ti", 0.5536, 0.47, 0.8506], ["Ti", 0.03, 0.234, 0.933], ["Ti", 0.3361, 0.8321, 0.665], ["O", 0.5047, 0.4956, 0.6942], ["O", 0.8283, 0.7459, 0.8088], ["O", 0.5383, 0.63, 0.7662], ["O", 0.9016, 0.1039, 0.9063], ["Ti", 0.684, 0.3226, 0.9247], ["Ti", 0.4303, 0.1884, 0.7325], ["O", 0.9763, 0.9878, 0.9613], ["O", 0.7906, 0.4894, 0.7083], ["O", 0.1159, 0.9422, 0.8002]]}, "structure_after_r2scan": {"lattice_angstrom": [[9.228, 5.328, 0.0], [-9.228, 5.328, 0.0], [0.0, 0.0, 45.016]], "sites_fractional": [["Si", 0.9985, 0.4997, 0.6084], ["Si", 0.1691, 0.8337, 0.6089], ["Si", 0.0026, 0.003, 0.6094], ["Si", 0.1652, 0.3321, 0.6086], ["Si", 0.3314, 0.6648, 0.6076], ["Si", 0.335, 0.1713, 0.6086], ["Si", 0.5006, 0.5019, 0.6073], ["Si", 0.6654, 0.8288, 0.6094], ["Si", 0.4991, 0.9977, 0.6093], ["Si", 0.6678, 0.3387, 0.6094], ["Si", 0.8332, 0.6668, 0.6086], ["Si", 0.8366, 0.1675, 0.6102], ["C", 0.1652, 0.6661, 0.5945], ["C", 0.3345, 0.0022, 0.5954], ["C", 0.1677, 0.1672, 0.5944], ["C", 0.3324, 0.4993, 0.5948], ["C", 0.5007, 0.8328, 0.5949], ["C", 0.5018, 0.3354, 0.5943], ["C", 0.6683, 0.6668, 0.5942], ["C", 0.8324, 0.9986, 0.5959], ["C", 0.6674, 0.1681, 0.5974], ["C", 0.8335, 0.501, 0.5945], ["C", 0.0015, 0.8345, 0.5962], ["C", 0.9995, 0.3343, 0.5948], ["Si", 0.166, 0.6663, 0.5528], ["Si", 0.3334, 0.0004, 0.5532], ["Si", 0.1668, 0.1666, 0.5529], ["Si", 0.3328, 0.4996, 0.5528], ["Si", 0.5004, 0.8333, 0.553], ["Si", 0.5005, 0.3336, 0.5527], ["Si", 0.6672, 0.6667, 0.5526], ["Si", 0.833, 0.9996, 0.5535], ["Si", 0.6668, 0.1669, 0.5538], ["Si", 0.833, 0.4999, 0.5527], ["Si", 0.0003, 0.8337, 0.5533], ["Si", 0.9998, 0.3334, 0.553], ["C", 0.1667, 0.5, 0.539], ["C", 0.3333, 0.8333, 0.539], ["C", 0.1667, 1.0, 0.539], ["C", 0.3333, 0.3333, 0.539], ["C", 0.5, 0.6667, 0.539], ["C", 0.5, 0.1667, 0.539], ["C", 0.6667, 0.5, 0.539], ["C", 0.8333, 0.8333, 0.539], ["C", 0.6667, 1.0, 0.539], ["C", 0.8333, 0.3333, 0.539], ["C", 0.0, 0.6667, 0.539], ["C", 0.0, 0.1667, 0.539], ["Si", 0.1667, 0.5, 0.4969], ["Si", 0.3333, 0.8333, 0.4969], ["Si", 0.1667, 1.0, 0.4969], ["Si", 0.3333, 0.3333, 0.4969], ["Si", 0.5, 0.6667, 0.4969], ["Si", 0.5, 0.1667, 0.4969], ["Si", 0.6667, 0.5, 0.4969], ["Si", 0.8333, 0.8333, 0.4969], ["Si", 0.6667, 1.0, 0.4969], ["Si", 0.8333, 0.3333, 0.4969], ["Si", 0.0, 0.6667, 0.4969], ["Si", 0.0, 0.1667, 0.4969], ["C", 0.1667, 0.6667, 0.4829], ["C", 0.3333, 0.0, 0.4829], ["C", 0.1667, 0.1667, 0.4829], ["C", 0.3333, 0.5, 0.4829], ["C", 0.5, 0.8333, 0.4829], ["C", 0.5, 0.3333, 0.4829], ["C", 0.6667, 0.6667, 0.4829], ["C", 0.8333, 0.0, 0.4829], ["C", 0.6667, 0.1667, 0.4829], ["C", 0.8333, 0.5, 0.4829], ["C", 0.0, 0.8333, 0.4829], ["C", 0.0, 0.3333, 0.4829], ["Si", 0.1667, 0.6667, 0.441], ["Si", 0.3333, 0.0, 0.441], ["Si", 0.1667, 0.1667, 0.441], ["Si", 0.3333, 0.5, 0.441], ["Si", 0.5, 0.8333, 0.441], ["Si", 0.5, 0.3333, 0.441], ["Si", 0.6667, 0.6667, 0.441], ["Si", 0.8333, 0.0, 0.441], ["Si", 0.6667, 0.1667, 0.441], ["Si", 0.8333, 0.5, 0.441], ["Si", 0.0, 0.8333, 0.441], ["Si", 0.0, 0.3333, 0.441], ["C", 1.0, 0.5, 0.4271], ["C", 0.1667, 0.8333, 0.4271], ["C", 0.0, 0.0, 0.4271], ["C", 0.1667, 0.3333, 0.4271], ["C", 0.3333, 0.6667, 0.4271], ["C", 0.3333, 0.1667, 0.4271], ["C", 0.5, 0.5, 0.4271], ["C", 0.6667, 0.8333, 0.4271], ["C", 0.5, 1.0, 0.4271], ["C", 0.6667, 0.3333, 0.4271], ["C", 0.8333, 0.6667, 0.4271], ["C", 0.8333, 0.1667, 0.4271], ["Si", 1.0, 0.5, 0.385], ["Si", 0.1667, 0.8333, 0.385], ["Si", 0.0, 0.0, 0.385], ["Si", 0.1667, 0.3333, 0.385], ["Si", 0.3333, 0.6667, 0.385], ["Si", 0.3333, 0.1667, 0.385], ["Si", 0.5, 0.5, 0.385], ["Si", 0.6667, 0.8333, 0.385], ["Si", 0.5, 1.0, 0.385], ["Si", 0.6667, 0.3333, 0.385], ["Si", 0.8333, 0.6667, 0.385], ["Si", 0.8333, 0.1667, 0.385], ["C", 0.1667, 0.6667, 0.371], ["C", 0.3333, 0.0, 0.371], ["C", 0.1667, 0.1667, 0.371], ["C", 0.3333, 0.5, 0.371], ["C", 0.5, 0.8333, 0.371], ["C", 0.5, 0.3333, 0.371], ["C", 0.6667, 0.6667, 0.371], ["C", 0.8333, 0.0, 0.371], ["C", 0.6667, 0.1667, 0.371], ["C", 0.8333, 0.5, 0.371], ["C", 0.0, 0.8333, 0.371], ["C", 0.0, 0.3333, 0.371], ["H", 0.1667, 0.6667, 0.3473], ["H", 0.3333, 0.0, 0.3473], ["H", 0.1667, 0.1667, 0.3473], ["H", 0.3333, 0.5, 0.3473], ["H", 0.5, 0.8333, 0.3473], ["H", 0.5, 0.3333, 0.3473], ["H", 0.6667, 0.6667, 0.3473], ["H", 0.8333, 0.0, 0.3473], ["H", 0.6667, 0.1667, 0.3473], ["H", 0.8333, 0.5, 0.3473], ["H", 0.0, 0.8333, 0.3473], ["H", 0.0, 0.3333, 0.3473], ["Si", 0.0009, 0.501, 0.0005], ["Si", 0.1653, 0.8332, 0.001], ["Si", 0.9992, 0.0019, 0.9997], ["Si", 0.1661, 0.3335, 0.0006], ["Si", 0.3313, 0.6645, 0.0005], ["Si", 0.3343, 0.1664, 0.0001], ["Si", 0.4959, 0.4922, 0.997], ["Si", 0.6648, 0.8326, 0.0005], ["Si", 0.4949, 0.9956, 0.9998], ["Si", 0.6679, 0.332, 0.0007], ["Si", 0.8324, 0.6714, 0.9984], ["Si", 0.8336, 0.1674, 0.0], ["C", 0.166, 0.6669, 0.0146], ["C", 0.3318, 0.9996, 0.0143], ["C", 0.1665, 0.1667, 0.0135], ["C", 0.3337, 0.4988, 0.0132], ["C", 0.4983, 0.8314, 0.0138], ["C", 0.5009, 0.3323, 0.0138], ["C", 0.6623, 0.6629, 0.0125], ["C", 0.8323, 0.0003, 0.0139], ["C", 0.6649, 0.1629, 0.0135], ["C", 0.8343, 0.5036, 0.0127], ["C", 0.9992, 0.835, 0.0134], ["C", 0.999, 0.3334, 0.0143], ["Si", 0.1664, 0.6665, 0.0562], ["Si", 0.3332, 0.0001, 0.056], ["Si", 0.1665, 0.1664, 0.0557], ["Si", 0.3339, 0.4998, 0.0555], ["Si", 0.4997, 0.8329, 0.0558], ["Si", 0.5001, 0.3335, 0.0556], ["Si", 0.6653, 0.665, 0.0551], ["Si", 0.8332, 0.0002, 0.0558], ["Si", 0.6661, 0.1653, 0.0557], ["Si", 0.8337, 0.5013, 0.0554], ["Si", 0.9997, 0.8336, 0.0557], ["Si", 0.9998, 0.3333, 0.056], ["C", 0.1667, 0.5, 0.0698], ["C", 0.3333, 0.8333, 0.0698], ["C", 0.1667, 1.0, 0.0698], ["C", 0.3333, 0.3333, 0.0698], ["C", 0.5, 0.6667, 0.0698], ["C", 0.5, 0.1667, 0.0698], ["C", 0.6667, 0.5, 0.0698], ["C", 0.8333, 0.8333, 0.0698], ["C", 0.6667, 1.0, 0.0698], ["C", 0.8333, 0.3333, 0.0698], ["C", 0.0, 0.6667, 0.0698], ["C", 0.0, 0.1667, 0.0698], ["Si", 0.1667, 0.5, 0.1119], ["Si", 0.3333, 0.8333, 0.1119], ["Si", 0.1667, 1.0, 0.1119], ["Si", 0.3333, 0.3333, 0.1119], ["Si", 0.5, 0.6667, 0.1119], ["Si", 0.5, 0.1667, 0.1119], ["Si", 0.6667, 0.5, 0.1119], ["Si", 0.8333, 0.8333, 0.1119], ["Si", 0.6667, 1.0, 0.1119], ["Si", 0.8333, 0.3333, 0.1119], ["Si", 0.0, 0.6667, 0.1119], ["Si", 0.0, 0.1667, 0.1119], ["C", 0.1667, 0.6667, 0.1259], ["C", 0.3333, 0.0, 0.1259], ["C", 0.1667, 0.1667, 0.1259], ["C", 0.3333, 0.5, 0.1259], ["C", 0.5, 0.8333, 0.1259], ["C", 0.5, 0.3333, 0.1259], ["C", 0.6667, 0.6667, 0.1259], ["C", 0.8333, 0.0, 0.1259], ["C", 0.6667, 0.1667, 0.1259], ["C", 0.8333, 0.5, 0.1259], ["C", 0.0, 0.8333, 0.1259], ["C", 0.0, 0.3333, 0.1259], ["Si", 0.1667, 0.6667, 0.1678], ["Si", 0.3333, 0.0, 0.1678], ["Si", 0.1667, 0.1667, 0.1678], ["Si", 0.3333, 0.5, 0.1678], ["Si", 0.5, 0.8333, 0.1678], ["Si", 0.5, 0.3333, 0.1678], ["Si", 0.6667, 0.6667, 0.1678], ["Si", 0.8333, 0.0, 0.1678], ["Si", 0.6667, 0.1667, 0.1678], ["Si", 0.8333, 0.5, 0.1678], ["Si", 0.0, 0.8333, 0.1678], ["Si", 0.0, 0.3333, 0.1678], ["C", 1.0, 0.5, 0.1817], ["C", 0.1667, 0.8333, 0.1817], ["C", 0.0, 0.0, 0.1817], ["C", 0.1667, 0.3333, 0.1817], ["C", 0.3333, 0.6667, 0.1817], ["C", 0.3333, 0.1667, 0.1817], ["C", 0.5, 0.5, 0.1817], ["C", 0.6667, 0.8333, 0.1817], ["C", 0.5, 1.0, 0.1817], ["C", 0.6667, 0.3333, 0.1817], ["C", 0.8333, 0.6667, 0.1817], ["C", 0.8333, 0.1667, 0.1817], ["Si", 1.0, 0.5, 0.2237], ["Si", 0.1667, 0.8333, 0.2237], ["Si", 0.0, 0.0, 0.2237], ["Si", 0.1667, 0.3333, 0.2237], ["Si", 0.3333, 0.6667, 0.2237], ["Si", 0.3333, 0.1667, 0.2237], ["Si", 0.5, 0.5, 0.2237], ["Si", 0.6667, 0.8333, 0.2237], ["Si", 0.5, 1.0, 0.2237], ["Si", 0.6667, 0.3333, 0.2237], ["Si", 0.8333, 0.6667, 0.2237], ["Si", 0.8333, 0.1667, 0.2237], ["C", 0.1667, 0.6667, 0.2377], ["C", 0.3333, 0.0, 0.2377], ["C", 0.1667, 0.1667, 0.2377], ["C", 0.3333, 0.5, 0.2377], ["C", 0.5, 0.8333, 0.2377], ["C", 0.5, 0.3333, 0.2377], ["C", 0.6667, 0.6667, 0.2377], ["C", 0.8333, 0.0, 0.2377], ["C", 0.6667, 0.1667, 0.2377], ["C", 0.8333, 0.5, 0.2377], ["C", 0.0, 0.8333, 0.2377], ["C", 0.0, 0.3333, 0.2377], ["H", 0.1667, 0.6667, 0.2615], ["H", 0.3333, 0.0, 0.2615], ["H", 0.1667, 0.1667, 0.2615], ["H", 0.3333, 0.5, 0.2615], ["H", 0.5, 0.8333, 0.2615], ["H", 0.5, 0.3333, 0.2615], ["H", 0.6667, 0.6667, 0.2615], ["H", 0.8333, 0.0, 0.2615], ["H", 0.6667, 0.1667, 0.2615], ["H", 0.8333, 0.5, 0.2615], ["H", 0.0, 0.8333, 0.2615], ["H", 0.0, 0.3333, 0.2615], ["O", 0.2207, 0.6653, 0.9156], ["O", 0.0573, 0.3359, 0.9159], ["O", 0.1582, 0.3343, 0.9638], ["O", 0.1868, 0.8284, 0.6455], ["Ti", 0.7239, 0.996, 0.8861], ["O", 0.0156, 0.5016, 0.9638], ["Ti", 0.5825, 0.9576, 0.7817], ["Ti", 0.8074, 0.8975, 0.7235], ["O", 0.6521, 0.7981, 0.6455], ["O", 0.9821, 0.5019, 0.6454], ["O", 0.1332, 0.0503, 0.8531], ["Ti", 0.1232, 0.8531, 0.722], ["O", 0.9607, 0.8758, 0.74], ["O", 0.1502, 0.3175, 0.6444], ["O", 0.4324, 0.2033, 0.8595], ["Ti", 0.9183, 0.255, 0.7915], ["Ti", 0.3935, 0.3452, 0.7834], ["O", 0.2443, 0.1738, 0.7953], ["O", 0.0348, 0.457, 0.8536], ["Ti", 0.0054, 0.1644, 0.6665], ["O", 0.3315, 0.579, 0.8672], ["Ti", 0.9521, 0.7852, 0.7793], ["O", 0.5168, 0.0267, 0.7453], ["O", 0.7365, 0.4116, 0.8493], ["O", 0.7357, 0.1048, 0.7977], ["O", 0.3781, 0.7306, 0.7576], ["Ti", 0.1508, 0.5048, 0.9397], ["O", 0.4867, 0.4493, 0.8894], ["O", 0.3062, 0.8548, 0.7052], ["O", 0.8564, 0.1714, 0.6463], ["Ti", 0.4242, 0.617, 0.7832], ["O", 0.3173, 0.6609, 0.964], ["O", 0.5815, 0.7955, 0.8022], ["O", 0.4795, 0.4625, 0.9607], ["Ti", 0.8733, 0.5456, 0.669], ["O", 0.4968, 0.2021, 0.6953], ["O", 0.5418, 0.3836, 0.8113], ["O", 0.6536, 0.8976, 0.7441], ["O", 0.1208, 0.2565, 0.7011], ["Mg", 0.7571, 0.4727, 0.8001], ["O", 0.325, 0.6677, 0.6441], ["O", 0.7883, 0.1624, 0.8628], ["O", 0.266, 0.8733, 0.8533], ["O", 0.6587, 0.0683, 0.915], ["O", 0.8166, 0.584, 0.7584], ["Ti", 0.2791, 0.0679, 0.88], ["Ti", 0.0814, 0.0892, 0.8181], ["O", 0.3156, 0.9442, 0.9077], ["Ti", 0.9381, 0.5464, 0.7328], ["O", 0.2819, 0.4136, 0.7583], ["Ti", 0.4599, 0.8399, 0.7261], ["Ti", 0.8028, 0.8293, 0.94], ["O", 0.8478, 0.1788, 0.9626], ["O", 0.8666, 0.0249, 0.6964], ["O", 0.7988, 0.9147, 0.8528], ["O", 0.5045, 0.5035, 0.6438], ["Ti", 0.1204, 0.3413, 0.7344], ["O", 0.0569, 0.2553, 0.8196], ["Ti", 0.8539, 0.3519, 0.8689], ["Mg", 0.3324, 0.7728, 0.88], ["O", 0.5411, 0.8309, 0.881], ["Ti", 0.4994, 0.3308, 0.6679], ["O", 0.339, 0.1706, 0.9639], ["Ti", 0.5709, 0.6593, 0.675], ["Ti", 0.4117, 0.2994, 0.9332], ["O", 0.4356, 0.9562, 0.8015], ["Ti", 0.2091, 0.4908, 0.8372], ["Ti", 0.3116, 0.8459, 0.941], ["O", 0.054, 0.4682, 0.7284], ["O", 0.0063, 0.685, 0.6979], ["O", 0.8273, 0.3769, 0.9075], ["O", 0.832, 0.6584, 0.6456], ["O", 0.482, 0.9743, 0.6459], ["O", 0.5316, 0.2475, 0.9166], ["O", 0.2544, 0.1789, 0.9078], ["O", 0.6172, 0.6204, 0.8471], ["O", 0.1696, 0.8319, 0.9643], ["Ti", 0.2572, 0.8297, 0.8157], ["O", 0.6733, 0.8385, 0.9638], ["O", 0.4732, 0.977, 0.9636], ["Ti", 0.5406, 0.6399, 0.8813], ["O", 0.4717, 0.7444, 0.6932], ["O", 0.0904, 0.7355, 0.7523], ["O", 0.7134, 0.7194, 0.7045], ["O", 0.2471, 0.0429, 0.7318], ["O", 0.6922, 0.7274, 0.9087], ["Ti", 0.7437, 0.7976, 0.8231], ["O", 0.6811, 0.3272, 0.9651], ["O", 0.0124, 0.0194, 0.6457], ["O", 0.4975, 0.3098, 0.7531], ["O", 0.8353, 0.7022, 0.9623], ["O", 0.3522, 0.1958, 0.6447], ["O", 0.6709, 0.3654, 0.6465], ["O", 0.8953, 0.4062, 0.7841], ["O", 0.9717, 0.2051, 0.7579], ["O", 0.2456, 0.6466, 0.8135], ["O", 0.9148, 0.9377, 0.7977], ["Mg", 0.6338, 0.5183, 0.7324], ["O", 0.3489, 0.4697, 0.8121], ["Ti", 0.5563, 0.395, 0.8529], ["Ti", 0.9892, 0.1742, 0.9389], ["Ti", 0.3346, 0.8213, 0.6643], ["O", 0.5134, 0.4688, 0.6954], ["O", 0.8261, 0.681, 0.8099], ["O", 0.5461, 0.5726, 0.7678], ["O", 0.8756, 0.0144, 0.9138], ["Ti", 0.6865, 0.2386, 0.9307], ["Ti", 0.4409, 0.142, 0.732], ["O", 0.9874, 0.0106, 0.9629], ["O", 0.7861, 0.4519, 0.7056], ["O", 0.1171, 0.8655, 0.8011]]}, "definitions": "The barrier for holes is the channel's valence edge less the insulator's, and that for electrons is the insulator's conduction edge less the channel's. By our own rule, the glass's valence edge passes over one filled level for every 20 anions, which in oxides usually puts it 0.2 to 0.7 eV under the highest, and with nitrogen can put it further. Its conduction edge passes over up to as many empty levels that are spread over fewer than ten atoms.", "run_times": ["r²SCAN and HSE06 on the channel's crystal (8 atoms): 8 s on 16 vCPUs (Intel Xeon).", "melt, quench and vibrations of the glass with PET-MAD, 6 runs (107 atoms): 1,479 to 1,655 s each on 4 vCPUs (Intel Xeon).", "r²SCAN relaxation of the glass in the DFT code, 6 runs (107 atoms): 259 to 1,138 s each on 16 vCPUs (Intel Xeon).", "levels of the glass in the DFT code, once with HSE06 and twice with dielectric-dependent PBE0, 6 runs (107 atoms): 349 to 669 s each on 16 vCPUs (AMD EPYC, Intel Xeon).", "melt and quench of the insulator on the channel with PET-MAD, 10 runs (279 atoms): 1,366 to 5,157 s each on 16 vCPUs (AMD EPYC).", "r²SCAN relaxation of the stack in the DFT code, 10 runs (375 atoms): 208 to 536 s each on 16 vCPUs (Intel Xeon)."]}